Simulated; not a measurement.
{"reaction": "Ca(OiPr)2 → CaH(OiPr) + Me2CO", "what": "β-Hydride elimination from OiPr in diisopropoxocalcium, in the gas", "ligands": {"OiPr": "isopropoxo"}, "about": "Each species is calculated as one uncharged molecule in vacuum, in its lowest form found, whatever its form in a real solid, liquid or vapour. Molecules are chosen to fill series, and some have never been made.", "series": ["β-Hydride elimination from OiPr in M(OiPr)2, in the gas", "β-Hydride elimination from X in CaX2, in the gas"], "method": {"program": "The DFT code, in Gaussian basis sets, with all electrons and scalar relativity (X2C).", "structures": "Shapes, conformers and spins were searched with the learned potential OrbMol-v2. The lowest few of each spin were then relaxed in PBE0-D3(BJ), which also gave the harmonic vibrations. That used x2c-TZVPPall on C and H, and the energies' basis on other atoms.", "energies": "Single points on those structures, each with a search for lower electronic states, in x2c-TZVPPall (quadruple zeta from K on) with added diffuse functions, and with no counterpoise correction. Open shells are unrestricted, and so is a singlet where that lowers it. Each species has the spin that is lowest in ωB97M-V, which is the main method. ωB97M(2) is a double hybrid.", "CCSD(T)": "On restricted Hartree–Fock orbitals, in x2c-TZVPPall, plus MP2's change on going to x2c-QZVPPall with added diffuse functions. Hf to Hg instead have cc-pwCVTZ-PP and cc-pwCVQZ-PP, with core potentials. The valence is correlated, with any shells just under it, and the rest is frozen. It isn't extrapolated to a complete basis.", "thermal_terms": "An ideal gas at 1 bar, of rigid rotors with PBE0-D3(BJ)'s unscaled harmonic vibrations. The entropy of modes under about 100 cm⁻¹ is damped by Grimme's formula. Only one conformer counts, so entropies and free energies of floppy molecules are rough. All the methods share these terms, and the spin–orbit shift.", "charges_and_bond_orders": "Intrinsic charges and spin populations come from the DFT code's own form of intrinsic atomic orbitals, and bond orders are Wiberg–Mayer indices in similar orbitals.", "spin_orbit_coupling": "Only degenerate radicals' first-order lowering is counted, from their PBE0 orbitals, or for a free atom from the DFT code's built-in PBE atom."}, "check_against_measurements": "This kind of step is unchecked, as the check had no such case. On 16 measured enthalpies of reductive elimination (of H2, CH4, SiH4 or a halogen, mostly from groups 13 and 14), ωB97M-V is off by a mean of 11 kJ/mol (3.7%), and passes the marks that were set beforehand.", "check_of_the_search": "Of 139 random reactions that were searched again, with 2.5 times the effort and other random starts, 0 of 263 species and 2 of 32 saddles came out over 4 kJ/mol lower. The largest fall in a barrier was 41 kJ/mol (13%). The reaction enthalpies moved by a mean of 0.1 kJ/mol (0.04%). That leaves out 1 whose repeat hadn't ended.", "products_less_reactants": {"enthalpy_at_298_K_kJ_per_mol": {"ωB97M-V": 204.0, "PBE0-D3(BJ)": 213.8, "r²SCAN-D4": 215.2, "ωB97M(2)": 211.1, "CCSD(T)": 217.0}, "agreement": "The 5 values agree on its sign. They span 13 kJ/mol, or 6% of ωB97M-V's.", "its_parts_kJ_per_mol": {"ωB97M-V electronic energy": 227.1, "spin–orbit shift": 0.0, "PBE0-D3(BJ) zero-point energy": -26.3, "heating to 298 K": 3.3}, "PBE0-D3(BJ)_entropy_at_298_K_J_per_mol_K": 179, "ωB97M-V_Gibbs_energy_at_1_bar_kJ_per_mol": {"298 K": 151, "500 K": 113, "700 K": 75}, "D3(BJ)_dispersion's_part_of_PBE0's_value_kJ_per_mol": 6.5}, "barrier": {"path": "One step, in the reactant's spin, in which a hydrogen moves from the ligand's β carbon to the centre, through a four-membered ring. No other mechanism was searched, and one may be faster.", "search": "It's the lowest found in 32 tries with the learned potential OrbMol-v2, refined in ωB97M-V. Only the potential's own saddle, which lies close by, was followed downhill to both sides.", "check_against_measurements": "This reaction counts as unchecked, as the check had too few cases like it. A check on 9 measured activation energies (of β-hydride elimination from alkyls of B, Al and Ga, and of the decay of SiH4, Si2H6 and GeH4) missed its marks, as only 5 gave a saddle in PBE0. With ωB97M-V added for such saddles, 9 of the same cases give one, and ωB97M-V is off by a mean of 10 kJ/mol (6.3%), and most on Si2H6, whose saddle lies under its products. Its changes between like molecules are 83% off, and too few are clear for a verdict.", "notes": ["PBE0-D3(BJ) gave no saddle here that could be followed down to both sides, so for this barrier the structures and vibrations of the saddle and the reactants are ωB97M-V's.", "In enthalpy the saddle lies below the separate products, so parting those takes more than this barrier."], "from_the_separate_reactants_to_the_saddle_without_tunnelling": {"enthalpy_at_298_K_kJ_per_mol": {"ωB97M-V": 117.6, "PBE0-D3(BJ)": 123.0, "r²SCAN-D4": 117.7, "ωB97M(2)": 125.6, "CCSD(T)": 128.7}, "agreement": "The 5 values agree on its sign. They span 11 kJ/mol, or 9% of ωB97M-V's.", "its_parts_kJ_per_mol": {"ωB97M-V electronic energy": 137.1, "spin–orbit shift": 0.0, "ωB97M-V zero-point energy": -20.3, "heating to 298 K": 0.8}, "ωB97M-V_entropy_at_298_K_J_per_mol_K": 5, "ωB97M-V_Gibbs_energy_at_1_bar_kJ_per_mol": {"298 K": 116, "500 K": 115, "700 K": 114}, "D3(BJ)_dispersion's_part_of_PBE0's_value_kJ_per_mol": -1.5}, "saddle_in_ωB97M-V_with_PBE0's_charges_and_orders": {"imaginary_wavenumber_cm⁻¹": 157, "breaking": [{"bond": "C–H", "length_Å": 2.41, "order": 0.12}, {"bond": "Ca–O", "length_Å": 2.296, "order": 0.12}], "forming": [{"bond": "Ca–H", "length_Å": 2.107, "order": 0.35}], "moving_hydrogen's_intrinsic_charge_e": -0.69, "centre's_intrinsic_charge_e": 1.75, "atoms_Å": "Ca 0.000 0.000 0.000; C -3.031 2.288 0.263; C -2.817 0.850 -0.096; C -3.591 0.319 -1.264; O -2.198 0.089 0.657; H -2.336 2.599 1.037; H -2.923 2.917 -0.616; H -4.053 2.392 0.639; H -0.850 1.315 -1.410; H -3.463 0.967 -2.126; H -3.281 -0.693 -1.504; H -4.651 0.313 -0.991; C 3.579 -2.157 -0.200; C 2.914 -1.479 0.993; C 2.663 -2.482 2.115; O 1.728 -0.867 0.609; H 3.759 -1.432 -0.994; H 2.923 -2.938 -0.591; H 4.532 -2.613 0.075; H 3.613 -0.718 1.376; H 3.590 -2.947 2.455; H 2.192 -1.987 2.965; H 1.991 -3.267 1.762"}}, "rates": {"method": "Transition-state theory for this one path, with no tunnelling or recrossing. It's capped where the step or its reverse would outrun the collisions of hard spheres 5 Å across. It's the forward rate alone, in the high-pressure limit, so a small molecule at a reactor's pressure can be far slower, and a surface far faster. The rates aren't checked against measurements, and an error of 10 kJ/mol changes one 8-fold at 300 °C. The methods share their entropies, whose error can be tenfold too, and isn't in the spread.", "200 °C": {"log10_of_the_rate_per_s": {"ωB97M-V": -3.2, "PBE0-D3(BJ)": -4.3, "r²SCAN-D4": -4.5, "ωB97M(2)": -4.0, "CCSD(T)": -4.7}, "spread_across_methods_in_powers_of_ten": 1.4, "in_ωB97M-V": {"set_by": "the products' parting", "ΔH_kJ_per_mol": 204, "log10_of_the_prefactor_of_exp(−ΔH/RT)_per_s": 19.3}}, "300 °C": {"log10_of_the_rate_per_s": {"ωB97M-V": 0.7, "PBE0-D3(BJ)": -0.2, "r²SCAN-D4": -0.3, "ωB97M(2)": 0.1, "CCSD(T)": -0.5}, "spread_across_methods_in_powers_of_ten": 1.2, "in_ωB97M-V": {"set_by": "the products' parting", "ΔH_kJ_per_mol": 204, "log10_of_the_prefactor_of_exp(−ΔH/RT)_per_s": 19.3}}, "400 °C": {"log10_of_the_rate_per_s": {"ωB97M-V": 3.5, "PBE0-D3(BJ)": 2.7, "r²SCAN-D4": 2.6, "ωB97M(2)": 2.9, "CCSD(T)": 2.5}, "spread_across_methods_in_powers_of_ten": 1.0, "in_ωB97M-V": {"set_by": "the products' parting", "ΔH_kJ_per_mol": 203, "log10_of_the_prefactor_of_exp(−ΔH/RT)_per_s": 19.3}}}, "species": [{"species": "Ca(OiPr)2", "name": "diisopropoxocalcium", "formula": "C6H14CaO2", "spin": "singlet", "starts_relaxed": {"by the learned potential": 32, "by DFT, until clearly higher": 3}, "in_PBE0-D3(BJ)": {"bonds_to_the_centre": [{"ligand": "OiPr", "count": 2, "distances_Å": {"Ca–O": 2.025}, "bond_order": 0.35, "relaxed_force_constant_N_per_m": 234, "ligand's_intrinsic_charge_e": -0.95}], "angles_degrees": {"O–Ca–O": [169]}, "centre's_charge_e": {"intrinsic": 1.9, "Bader": 1.63}, "dipole_moment_D": 0.7, "highest_filled_level_eV": -6.55, "orbital_gap_eV": 5.25, "zero_point_energy_kJ_per_mol": 509.3, "entropy_at_298_K_J_per_mol_K": 489, "strongest_harmonic_infrared_bands_[cm⁻¹,km/mol]": [[559, 199], [1034, 249], [1215, 696], [2925, 170], [3110, 167]], "atoms_Å": "Ca 0.000 0.000 0.000; C -3.066 2.829 -0.003; C -2.681 1.810 -1.067; C -3.860 0.910 -1.407; O -1.594 1.061 -0.657; H -2.217 3.476 0.227; H -3.900 3.457 -0.326; H -3.361 2.313 0.916; H -2.420 2.372 -1.982; H -4.717 1.483 -1.771; H -3.577 0.190 -2.178; H -4.172 0.354 -0.518; C 3.755 -1.841 -0.136; C 3.000 -1.236 1.039; C 2.817 -2.260 2.151; O 1.779 -0.734 0.630; H 3.888 -1.097 -0.924; H 3.188 -2.680 -0.550; H 4.741 -2.207 0.162; H 3.620 -0.417 1.444; H 3.776 -2.638 2.515; H 2.282 -1.814 2.992; H 2.231 -3.107 1.784"}}, {"species": "CaH(OiPr)", "name": "hydrido(isopropoxo)calcium", "formula": "C3H8CaO", "spin": "singlet", "starts_relaxed": {"by the learned potential": 32, "by DFT, until clearly higher": 2}, "in_PBE0-D3(BJ)": {"bonds_to_the_centre": [{"ligand": "H", "count": 1, "distances_Å": {"Ca–H": 2.052}, "bond_order": 0.55, "relaxed_force_constant_N_per_m": 84, "ligand's_intrinsic_charge_e": -0.71}, {"ligand": "OiPr", "count": 1, "distances_Å": {"Ca–O": 1.995}, "bond_order": 0.37, "relaxed_force_constant_N_per_m": 246, "ligand's_intrinsic_charge_e": -0.96}], "angles_degrees": {"H–Ca–O": [152]}, "centre's_charge_e": {"intrinsic": 1.67, "Bader": 1.57}, "dipole_moment_D": 3.1, "highest_filled_level_eV": -5.91, "orbital_gap_eV": 4.5, "zero_point_energy_kJ_per_mol": 263.5, "entropy_at_298_K_J_per_mol_K": 373, "strongest_harmonic_infrared_bands_[cm⁻¹,km/mol]": [[106, 174], [147, 340], [1038, 125], [1213, 592], [1263, 198]], "atoms_Å": "Ca 0.000 0.000 0.000; H 0.249 1.601 1.260; C 0.262 -2.351 -3.465; C 1.222 -2.151 -2.302; C 1.581 -3.481 -1.656; O 0.678 -1.285 -1.366; H 0.688 -3.003 -4.232; H 0.019 -1.392 -3.927; H -0.668 -2.805 -3.108; H 2.150 -1.716 -2.708; H 0.680 -3.958 -1.260; H 2.045 -4.163 -2.371; H 2.277 -3.325 -0.829"}}, {"species": "Me2CO", "name": "acetone", "formula": "C3H6O", "smiles": "CC(C)=O", "spin": "singlet"}], "run_times": ["search over shapes, conformers and spins, with the learned potential OrbMol-v2, 3 runs (10 to 23 atoms): 17 to 75 s each on 4 vCPUs (AMD EPYC, Intel Xeon).", "PBE0-D3(BJ) relaxations and vibrations, in the DFT code (23 atoms): 292 s on 8 vCPUs (AMD EPYC).", "single points in four functionals, with PBE0's charges and bond orders, in the DFT code, 3 runs (23 atoms): 132 to 167 s each on 8 vCPUs (AMD EPYC).", "PBE0-D3(BJ) relaxations and vibrations, in the DFT code, 2 runs (10 to 13 atoms): 15 to 174 s each on 4 vCPUs (AMD EPYC).", "single points in four functionals, with PBE0's charges and bond orders, in the DFT code, 2 runs (10 to 13 atoms): 29 to 152 s each on 4 vCPUs (AMD EPYC).", "CCSD(T) in a triple-zeta basis, and MP2 in a quadruple-zeta one, in the DFT code, 3 runs (23 atoms): 488 to 528 s each on 32 vCPUs (AMD EPYC).", "CCSD(T) in a triple-zeta basis, and MP2 in a quadruple-zeta one, in the DFT code (13 atoms): 47 s on 16 vCPUs (Intel Xeon).", "CCSD(T) in a triple-zeta basis, and MP2 in a quadruple-zeta one, in the DFT code (10 atoms): 11 s on 8 vCPUs (AMD EPYC).", "search for the saddle point, with the learned potential OrbMol-v2 (23 atoms): 269 s on 4 vCPUs (AMD EPYC).", "PBE0-D3(BJ) saddle search and vibrations, in the DFT code (23 atoms): 241 s on 8 vCPUs (AMD EPYC).", "ωB97M-V saddle search, relaxations and vibrations, in the DFT code (23 atoms): 344 s on 16 vCPUs (AMD EPYC)."]}